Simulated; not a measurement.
{"formula": "RbLa2Cl6", "space_group": "C2/c", "property": "band gap", "method": {"name": "HSE06, without phonons or spin–orbit coupling", "program": "dft", "known_error": "In our tests HSE06 left no gap in two magnets that are measured to have one of about 1 eV or more."}, "notes": ["The calculation keeps the crystal's symmetry, so it could miss a gap that needs orbitals or charges to order, or atoms to pair.", "The remaining notes are on the crystal's structure and ground state.", "Without a U, r²SCAN+rVV10 can turn an insulating oxide or halide with moments into a metal.", "r²SCAN+rVV10 can give a metal moments that are too large, or that the real one lacks, and can choose the wrong order."], "values": {"band_gap_eV": 0.0, "sizes_of_the_largest_moments_within_atomic_spheres_μB": {"La": 0.17}}, "structure": {"cell": {"a": 16.963, "b": 9.015, "c": 7.569, "beta": 102.66}, "sites": [["Rb", "4e", 0, 0.2205, 0.25], ["La", "8f", 0.2348, 0.4992, 0.1175], ["Cl", "8f", 0.1076, 0.4885, 0.8051], ["Cl", "8f", 0.1675, 0.1838, 0.5807], ["Cl", "8f", 0.1689, 0.1849, 0.0887]], "relaxed_in": "r²SCAN+rVV10", "starting_structure": "a calculated one from the Alexandria database"}, "ground_state": {"method": "r²SCAN+rVV10", "program": "dft", "energy_above_hull_meV_per_atom": 56, "band_gap_eV": 0.0, "magnetic_order": "antiferromagnetic"}, "notes_on_the_results": {"notes": ["The valence and conduction bands overlap, by at least 0.03 eV."]}, "run_times": {"this_property": ["HSE06 single point with band energies (18 atoms, 30 k-points, bands at 7 k-points, spin-polarised): 89 s on 32 vCPUs (Intel Xeon)."]}}